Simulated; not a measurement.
{"defect": "interstitial H", "place": "1.6 Å from the electrode's outer plane at interface 1", "stack": "monoclinic HfO₂(010) between Mo(110) electrodes with 5.6 more O per nm²", "series": ["Interstitial H, in a stack of monoclinic HfO₂(010) between Mo(110) electrodes with 5.6 more O per nm², by its depth", "Interstitials at interface 1, in a stack of monoclinic HfO₂(010) between Mo(110) electrodes with 5.6 more O per nm², by the element", "Interstitial H at the interface, for monoclinic HfO₂ between electrodes, by the electrode"], "model": "The clean cell has 255 atoms and an area of 107 Å², with sides of 10.6 and 10.2 Å. It repeats the electrode and the oxide with no vacuum, so it's a shorted capacitor with two interfaces, whose outer planes of metal are 21.5 Å apart. The electrode is 5 atomic planes of bcc Mo(110). It's strained by +2.5% and −1.0% in the plane, to fit the oxide, which has r²SCAN's lattice. The oxide has 6 O atoms beyond its formula for each interface. From interface 1 to 2, its planes of 8 cations have 14, 16, 16, 16, 16, 16, 16 and 14 O atoms before, between and after them. The learned potential PET-MAD annealed its faces from 2200 K, with springs that kept the electrode whole and the layers from mixing. r²SCAN took the lowest of 3 such stacks, tried 14 local disturbances on it (none of the last round lowered it by over 0.06 eV), and relaxed its atoms and period. It is one model, and a real interface has many structures.", "method": "Plane-wave PAW DFT in our DFT code, with waves that fade out about a cutoff of 510 eV and end at 561, a shifted 2×2×1 k-mesh and 0.2 eV of Gaussian smearing, extrapolated to none. The meta-GGA r²SCAN relaxed all the atoms. The screened hybrid HSE06, the meta-GGA LAK and the GGA PBEsol are single points on its structures. Each functional's last run had a search for lower electronic states, and a free spin unless a note says otherwise. A hybrid gives the oxide the widest gap of these, and is the least suited to the metal. The learned potential PET-MAD tried it in 14 voids of this region, and relaxed 27 more starts around the best. r²SCAN relaxed 5 of the resulting forms. Before r²SCAN's lowest form was chosen, another learned potential relaxed 64 distortions of the best so far, and r²SCAN relaxed 3 of the new forms that it gave. The lattice is the clean stack's. Every formation energy includes r²SCAN's step to a 4×4×1 mesh, which is −0.03 eV. The oxide's band edges are its bulk's in the same functional, lined up by the potential at its inner atoms. The cell is neutral, so any charge on the defect comes from the electrodes, whose Fermi level sets it. Every value is for this cell's 9.4 × 10¹³ defects per cm², with no correction to a lone defect. Inside the oxide that density favours smaller charges, lowers a positive defect's levels and raises a negative one's. No value has vibrations or temperature.", "known_errors": "Against 10 measured barriers for electrons, in stacks with stoichiometric interfaces, HSE06 was 1.34 eV off on average (42% of their size), mostly too low. That failed our check, as it did no better between like cases than predicting no change. Against 8 measured barriers for electrons, in stacks with oxidised interfaces, HSE06 was 0.80 eV off on average (25% of their size), mostly too low. That failed our check, as it did no better between like cases than predicting no change. A defect's shift of the barrier had the measured sign in 9 of 9 cases in HSE06, as a median over sites, though 7 of those medians were under 0.1 eV. No formation energy or size of a shift was checked. Where this model's barriers differ from a real gate's, a defect inside the oxide can take another charge there, and its energy differs by about its charge times that. In r²SCAN, doubling the cell's area (at one k-point) lowered the formation energies of charged defects inside the oxide by 0.07 to 0.21 eV in HfO₂ (four cases, averaging 3.5% of their mean size) and by 0.4 to 0.5 eV in SiO₂ (three, 23%). It moved two in amorphous Al₂O₃ by −0.1 and +0.7 eV, the second of which had rebuilt the small cell's glass, and two at an interface by up to 0.06 eV. A harder search, from other random starts, agreed within 0.02 eV in 22 of 23 sampled cases, and lowered one O vacancy in a glass by 1.4 eV (23%). Both used only PET-MAD. Further starts from another learned potential lowered 5 of 50 cases by over 0.1 eV, by a median of 0.4 eV (19%) and up to 4.8, and the method says whether this case had those. No search annealed, so a lower form can still be missed, above all in a glass.", "conventions": "A formation energy exchanges atoms with H₂ molecules. Edges and peaks count from the Fermi level, and the near atoms' places from the defect, with z rising through the oxide from interface 1 to 2. The barrier runs from the Fermi level to the oxide's conduction edge. The bands' shift fades towards a far electrode because the two are shorted. The barrier's shift follows that of the bands back to the nearer interface, and a positive one raises the electrode's effective work function. A peak is one in the density of Kohn–Sham states on the oxide's atoms near the defect, between −5 and +2.8 eV, and isn't a charge transition level. An orbital of both spins that lay wholly on those atoms would count as two states.", "formation_energy_eV": {"HSE06": -0.59, "LAK": -0.48, "r²SCAN": -0.61, "PBEsol": -0.71}, "electron_barrier_of_the_clean_interface_eV": {"HSE06": 1.72, "LAK": 1.47, "r²SCAN": 1.32, "PBEsol": 1.06}, "shift_of_that_barrier_eV": {"HSE06": 0.17, "LAK": 0.15, "r²SCAN": 0.14, "PBEsol": 0.12}, "agreement_of_the_functionals": {"formation_energy": "the same sign in all, with a spread of 0.23 eV, or 38% of its mean size", "shift_of_the_barrier": "the same sign in all, with a spread of 0.05 eV, or 34% of its mean size"}, "relaxed_structure": {"r²SCAN": {"bonds_angstrom": {"H256": {"Mo71": 1.81, "Hf84": 1.98}}, "broken_bonds_angstrom": {"Mo67–O81": 3.12}, "largest_move_of_a_host_atom_angstrom": {"within 5 Å": 0.29, "beyond": 0.71}, "near_atoms_angstrom": {"H256": [0.0, 0.0, 0.0], "Mo71": [-0.2, -0.41, -1.75], "Hf84": [-1.17, 1.22, 1.04], "O248": [2.41, 0.05, 0.4], "O92": [-1.22, -0.56, 2.19], "O79": [0.15, 2.6, 0.25], "O80": [-2.67, 0.01, 0.16], "O77": [1.01, -2.5, 0.16], "Mo64": [0.14, 2.24, -1.74], "Mo67": [2.42, 0.17, -1.66], "Hf89": [2.34, -1.59, 1.61], "O97": [0.05, 2.06, 2.68], "O105": [1.37, -0.49, 3.07], "Mo70": [-0.44, -3.05, -1.54], "Mo68": [-2.64, 1.52, -1.63], "Mo75": [-2.89, -1.12, -1.7], "O244": [-1.75, -3.16, 0.23]}}}, "other_minima_without_the_electronic_search": {"r²SCAN": [{"eV_higher": 0.13, "bonded_to": "one Hf and one Mo"}, {"eV_higher": 0.34, "bonded_to": "three Mo and one Hf"}, {"eV_higher": 0.37, "bonded_to": "two Mo and one Hf"}, {"eV_higher": 0.49, "bonded_to": "three Mo"}, {"eV_higher": 1.03, "bonded_to": "one O"}]}, "electrons": {"HSE06": {"oxide_edges_nearest_the_defect_in_the_clean_stack_eV": {"valence": -3.96, "conduction": 1.72}, "those_edges_as_the_layer_of_defects_shifts_them_eV": {"valence": -3.83, "conduction": 1.85}, "peaks_that_it_adds_in_that_gap": "none found", "bader_electrons_gained_by_the_electrode": -0.32, "bader_charges": {"H256": -0.5, "Mo71": 0.22, "Hf84": 2.63}, "their_changes_from_the_clean_stack": {"Mo71": 0.2, "Hf84": 0.0}, "spin_on_the_near_atoms_muB": 0.0, "shift_of_the_oxide's_bands_eV_by_distance_from_that_interface": {"5 Å": 0.14, "8 Å": 0.11, "11 Å": 0.08, "14 Å": 0.05, "17 Å": 0.03}}, "LAK": {"oxide_edges_nearest_the_defect_in_the_clean_stack_eV": {"valence": -3.34, "conduction": 1.47}, "those_edges_as_the_layer_of_defects_shifts_them_eV": {"valence": -3.22, "conduction": 1.59}, "peaks_that_it_adds_in_that_gap": "none found", "bader_electrons_gained_by_the_electrode": -0.34, "bader_charges": {"H256": -0.54, "Mo71": 0.25, "Hf84": 2.64}, "their_changes_from_the_clean_stack": {"Mo71": 0.24, "Hf84": 0.01}, "spin_on_the_near_atoms_muB": 0.0, "shift_of_the_oxide's_bands_eV_by_distance_from_that_interface": {"5 Å": 0.13, "8 Å": 0.1, "11 Å": 0.08, "14 Å": 0.05, "17 Å": 0.02}}, "r²SCAN": {"oxide_edges_nearest_the_defect_in_the_clean_stack_eV": {"valence": -3.26, "conduction": 1.32}, "those_edges_as_the_layer_of_defects_shifts_them_eV": {"valence": -3.15, "conduction": 1.43}, "peaks_that_it_adds_in_that_gap": "none found", "bader_electrons_gained_by_the_electrode": -0.31, "bader_charges": {"H256": -0.5, "Mo71": 0.23, "Hf84": 2.58}, "their_changes_from_the_clean_stack": {"Mo71": 0.21, "Hf84": 0.01}, "spin_on_the_near_atoms_muB": 0.0, "shift_of_the_oxide's_bands_eV_by_distance_from_that_interface": {"5 Å": 0.12, "8 Å": 0.09, "11 Å": 0.07, "14 Å": 0.05, "17 Å": 0.02}}, "PBEsol": {"oxide_edges_nearest_the_defect_in_the_clean_stack_eV": {"valence": -2.92, "conduction": 1.06}, "those_edges_as_the_layer_of_defects_shifts_them_eV": {"valence": -2.83, "conduction": 1.15}, "peaks_that_it_adds_in_that_gap": "none found", "bader_electrons_gained_by_the_electrode": -0.26, "bader_charges": {"H256": -0.45, "Mo71": 0.19, "Hf84": 2.45}, "their_changes_from_the_clean_stack": {"Mo71": 0.17, "Hf84": 0.0}, "spin_on_the_near_atoms_muB": 0.0, "shift_of_the_oxide's_bands_eV_by_distance_from_that_interface": {"5 Å": 0.1, "8 Å": 0.08, "11 Å": 0.06, "14 Å": 0.04, "17 Å": 0.02}}}, "in_a_second_code": {"about": "r²SCAN single points in VASP at 600 eV, on the same structures and 2×2×1 mesh, with and without spin, and with its own molecules' energies and our DFT code's step to the denser mesh.", "formation_energy_eV": -0.61, "shift_of_the_barrier_eV": 0.15}, "run_times": ["survey of an interstitial's places with the learned potential PET-MAD (256 atoms): 104 s on 16 vCPUs (AMD EPYC).", "search of the defect's forms with the learned potential PET-MAD (256 atoms): 236 s on 16 vCPUs (AMD EPYC).", "relaxation with r²SCAN in our DFT code, 10 runs (255 to 256 atoms): 154 to 1,000 s each on 16 vCPUs (AMD EPYC, Intel Xeon).", "single point with r²SCAN in our DFT code, 4 runs (255 to 256 atoms): 282 to 1,676 s each on 32 vCPUs (AMD EPYC).", "relaxations with a learned potential, and not DFT (256 atoms): 6 s on one shared H100.", "single point with HSE06 in our DFT code (255 atoms): 253 s on one H100.", "single point with HSE06 in our DFT code (256 atoms): 305 s on one H200.", "single point with LAK in our DFT code, 2 runs (255 to 256 atoms): 1,455 to 1,868 s each on 32 vCPUs (AMD EPYC).", "single point with PBEsol in our DFT code, 2 runs (255 to 256 atoms): 464 to 846 s each on 32 vCPUs (AMD EPYC)."]}